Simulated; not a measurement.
{"film": "amorphous La₂Hf₂O₇", "guest": "Cu", "charge": "0", "method": "Plane-wave PAW DFT in our DFT code, at Γ, in fixed periodic cells with one added atom of the guest. Many starts were proposed by a learned potential, and r²SCAN found every structure here, with a cutoff of 330 eV, coarse grids and a held total spin. Energies are single points at those structures, with a free spin and the program's search for lower electronic states, in r²SCAN, r²SCAN+rVV10 and PBEsol at 570 eV, and in HSE06 and DD-PBE0 at 510 eV. (The cutoffs are smooth, and the program's warnings quote their upper ends, 10% higher.) Another method may prefer another site, spin or path than r²SCAN's. DD-PBE0 is PBE0 with 1/ε∞ of exact exchange, here 0.24. A full shell with a wide gap was tested for a magnetic state only in r²SCAN. There is no spin–orbit coupling, and no thermal or zero-point term. A cell's highest filled and lowest empty Kohn–Sham levels are given where they lie at the guest, shifted for its images, which can put them outside the gap.", "cells": "The film is modelled by 6 periodic cells, with no surface, which were chosen from 8 for a low energy and a wide gap. First the learned potential PET-MAD-S 1.6 quenched them from the melt at a median rate of about 80 K/ps, with springs to keep hot anions from pairing. r²SCAN, in an earlier build of our DFT code, then aged each by keeping whichever of over 100 local disturbances lowered it, and r²SCAN+rVV10 relaxed it to zero stress. This record uses 2 of them.", "check_against_measurements": "This film and charge haven't been checked. In the method's main check, which it missed, singly charged ions' barriers in SiO₂ and As₂Se₃ were about a quarter too low. Six looser comparisons were from 56% too low to 31% too high, and four disputed or doubtful measurements were missed by factors of 2 to 9.", "known_errors": "Cells' barriers scatter by a median 21% of their mean. A missed chain leaves a barrier too high, and a missed site too low. Searched twice as hard from another seed, 11 barriers under 2.8 eV moved by a mean of 7% (37% at worst). Higher ones are usually too high: 11 moved by a mean of 12% (39% at worst), mostly downwards. The RPA, at r²SCAN's structures, differed from 113 full shells' barriers by a mean of 4%, and VASP's r²SCAN from 14 barriers by 1%. In cells four times as large, 9 barriers at charge +1 moved by a mean of 1.4%, and 3 other saddles weren't found again. Real films have rarer and deeper traps, and other defects, than a few small cells do.", "film_alone": {"atoms_in_a_cell": {"Hf": 20, "La": 20, "O": 70}, "density_g_per_cm3": 7.73, "r²SCAN_permittivity_at_Γ_as_a_median_of_three_cells": {"static": 21.91, "optical": 4.13}, "gap_at_Γ_eV": {"r²SCAN": 4.1, "r²SCAN+rVV10": 4.03, "PBEsol": 3.6, "HSE06": 5.19, "DD-PBE0": 5.84}}, "definitions": "A cell's barrier is the highest top on the lowest chain of hops found that takes the guest from its lowest site to a site at least 10 Å away, and counts from the lowest site. The search, in r²SCAN, pulled the guest from the low sites in many directions, ran elastic bands between some of them, converged the saddles that mattered, and relaxed to both sides of each. The other methods were run only at the first site and r²SCAN's one or two highest tops, so they can miss their own highest. It's that atom's own barrier, with no field and no other defect. The charge is the whole cell's, and the barrier has no correction for its images. The film's strain energy is that of its atoms as they stand, with the guest taken away, over the untouched film. Its lasting change compares the last site with the first, each emptied and relaxed. Two of the film's atoms count as bonded up to 0.33 Å over their covalent radii's sum, unless both are Si, Ge, B or P and they share two or more N, O or C neighbours. A bond is listed as broken or made only if their distance also changes by over 0.5 Å, and a metal's contacts with metals, Si or Ge aren't listed.", "this_charge's_mean_energy_over_the_stablest_at_mid-gap_eV": {"r²SCAN": 1.57, "HSE06": 1.76}, "mean_barrier_eV": {"r²SCAN": 1.44, "r²SCAN+rVV10": 1.44, "PBEsol": 1.33, "HSE06": 1.53, "DD-PBE0": 1.55}, "methods_spread_percent_of_r²SCAN's": 15, "methods_agree_on_the_cells'_order": true, "rates": {"about": "log₁₀ of the rate a second of such a move, from each method's mean barrier, with an assumed prefactor of 10¹³ a second, no field, and the film and the charge unchanged. An error of 0.2 eV is 1.5 powers of ten at 400 °C.", "100 °C": {"r²SCAN": -6.4, "r²SCAN+rVV10": -6.4, "PBEsol": -5.0, "HSE06": -7.7, "DD-PBE0": -7.9, "r²SCAN's_slowest_and_fastest_cells": [-8.1, -4.8]}, "400 °C": {"r²SCAN": 2.2, "r²SCAN+rVV10": 2.2, "PBEsol": 3.0, "HSE06": 1.5, "DD-PBE0": 1.4, "r²SCAN's_slowest_and_fastest_cells": [1.3, 3.1]}}, "by_cell": {"cell 1": {"search": "165 pulls and 6 bands met 84 sites and 16 converged saddles, in 6,855 force calls, of which the last 3,768 gained little or nothing.", "barrier_eV": {"r²SCAN": 1.32, "r²SCAN+rVV10": 1.3, "PBEsol": 1.31, "HSE06": 1.49, "DD-PBE0": 1.52}, "r²SCAN": {"lowest_site": {"film's_bonds_changed": "none", "neighbours_Å": "O 2.00, O 2.02, La 3.04, La 3.37", "guest's_Bader_charge_e": 0.09, "cell's_moment_μB": 1.0, "guest's_Hirshfeld_moment_μB": 0.35, "highest_filled_level": {"over_the_film's_valence_edge_eV": 2.29, "share_on_the_guest": 0.46}, "lowest_empty_level": {"over_the_film's_valence_edge_eV": 3.53, "share_on_the_guest": 0.39}, "film's_strain_energy_eV": 0.53, "atoms_within_3.6_Å_of_the_guest_xyz": "O 1.07 -1.68 0.05; O 0.04 0.33 1.99; La -2.30 -0.07 1.93; O -2.89 -0.90 -0.23; La 2.70 1.41 0.04; O 1.32 2.30 -1.51; La -0.23 -2.58 -1.79; La 1.24 -1.59 2.48; La -0.87 2.81 -1.63; O -1.50 -0.86 -2.93; O 3.28 -0.60 1.21; O -1.17 -2.54 2.24"}, "highest_top": {"distance_from_the_lowest_site_Å": 9.6, "film's_bonds_changed_since_then": "none", "neighbours_Å": "O 1.85, O 1.86, O 2.06, La 2.71, La 2.87", "guest's_Bader_charge_e": 0.48, "cell's_moment_μB": 1.0, "guest's_Hirshfeld_moment_μB": 0.12, "film's_strain_energy_eV": 1.06, "atoms_within_3.6_Å_of_the_guest_xyz": "O 1.58 0.74 -0.61; O -0.81 -0.32 1.64; O -0.38 -1.88 -0.76; La 0.19 -0.24 -2.69; Hf -1.86 -1.95 0.62; La 1.86 1.01 1.94; O 0.50 2.73 1.39; La -1.78 2.24 1.24; O -2.59 1.75 -0.89"}, "hops": [{"top_eV": 1.01, "neighbours_at_the_top_Å": "O 1.94, O 2.01, O 2.04, La 2.71", "next_site_eV": 0.4, "neighbours_there_Å": "O 1.77, O 1.80", "guest_moves_Å": 4.0, "film's_largest_move_Å": 0.9, "lesser_sites_passed": 1}, {"top_eV": 1.23, "neighbours_at_the_top_Å": "O 2.05, O 2.06, O 2.08, O 2.30, La 2.79", "next_site_eV": 0.64, "neighbours_there_Å": "O 1.82, O 1.85", "guest_moves_Å": 2.6, "film's_largest_move_Å": 0.9, "lesser_sites_passed": 1}, {"top_eV": 1.09, "neighbours_at_the_top_Å": "O 1.92, O 2.06, O 2.26, La 3.08", "next_site_eV": 0.68, "neighbours_there_Å": "O 1.81, O 1.84, La 2.92", "guest_moves_Å": 0.9, "film's_largest_move_Å": 1.3}, {"top_eV": 1.25, "neighbours_at_the_top_Å": "O 1.86, O 1.99, O 2.48, La 2.87", "next_site_eV": 0.49, "neighbours_there_Å": "O 1.92, O 1.94, O 2.21, O 2.31, La 2.96, La 3.09", "guest_moves_Å": 3.4, "film's_largest_move_Å": 1.2, "lesser_sites_passed": 2}, {"top_eV": 1.02, "neighbours_at_the_top_Å": "O 1.87, O 2.11, O 2.25, O 2.33, Hf 2.66, La 3.14", "next_site_eV": 0.02, "neighbours_there_Å": "O 1.92, O 1.94, La 3.07", "guest_moves_Å": 1.7, "film's_largest_move_Å": 0.8, "lesser_sites_passed": 1}, {"top_eV": 1.32, "neighbours_at_the_top_Å": "O 1.85, O 1.86, O 2.06, La 2.71, La 2.87", "next_site_eV": 0.0, "neighbours_there_Å": "O 2.00, O 2.02, La 3.04, La 3.37", "guest_moves_Å": 5.7, "film's_largest_move_Å": 1.0, "lesser_sites_passed": 2}], "film's_bonds_changed_at_the_end": "none", "lasting_change_in_the_film_eV": 0.0}}, "cell 2": {"search": "177 pulls and 12 bands met 68 sites and 19 converged saddles, in 6,502 force calls, of which the last 3,990 gained little or nothing.", "barrier_eV": {"r²SCAN": 1.56, "r²SCAN+rVV10": 1.58, "PBEsol": 1.35, "HSE06": 1.57, "DD-PBE0": 1.58}, "r²SCAN": {"lowest_site": {"film's_bonds_changed": {"made": {"La–O": 1}}, "neighbours_Å": "O 1.91, O 1.93, O 2.23, La 3.15", "guest's_Bader_charge_e": 0.66, "cell's_moment_μB": 1.0, "film's_strain_energy_eV": 1.84, "atoms_within_3.6_Å_of_the_guest_xyz": "O 0.20 -1.13 -1.52; O -1.14 0.92 1.25; O 1.55 -0.57 1.50; O 1.06 2.38 -0.63; O -2.71 0.54 -0.86; La -2.54 -1.11 1.05; La -1.20 1.19 -2.66; O -0.77 -2.26 2.08; La 2.29 -2.18 -0.21; La 2.68 1.49 0.83; Hf -2.50 2.22 0.39; O 1.87 0.76 -2.81; Hf 0.90 -1.72 3.00"}, "highest_top": {"distance_from_the_lowest_site_Å": 6.4, "film's_bonds_changed_since_then": {"broken": {"La–O": 3}, "made": {"La–O": 2}}, "neighbours_Å": "O 1.78, O 1.83, O 2.42, La 2.62, La 2.73", "cell's_moment_μB": 1.0, "film's_strain_energy_eV": 2.62, "atoms_within_3.6_Å_of_the_guest_xyz": "O 1.69 0.47 -0.35; O -1.78 -0.38 -0.23; O 1.05 -0.71 2.07; La -1.22 1.85 -1.38; La -0.67 -2.44 1.02; O 1.49 -2.49 -0.03; Hf 2.64 -1.06 0.83; O -0.17 2.89 0.69; O -0.04 0.30 -3.19; O 0.99 2.74 -1.64; La 2.17 2.52 0.72; O -1.66 -0.83 2.86; O -2.63 2.24 0.67"}, "hops": [{"top_eV": 0.94, "neighbours_at_the_top_Å": "O 1.90, O 1.97, O 2.21, O 2.45, La 2.81", "next_site_eV": 0.58, "neighbours_there_Å": "O 1.89, O 1.90, O 2.27, La 2.81", "guest_moves_Å": 2.9, "film's_largest_move_Å": 0.5, "lesser_sites_passed": 1}, {"top_eV": 1.02, "neighbours_at_the_top_Å": "O 1.98, O 2.17, O 2.35, O 2.49, La 2.89, La 2.92", "next_site_eV": 0.18, "neighbours_there_Å": "O 1.87, O 1.89, O 2.32, La 2.92", "guest_moves_Å": 2.8, "film's_largest_move_Å": 0.4, "lesser_sites_passed": 1}, {"top_eV": 1.56, "neighbours_at_the_top_Å": "O 1.78, O 1.83, O 2.42, La 2.62, La 2.73", "next_site_eV": 1.19, "neighbours_there_Å": "O 1.86, O 1.91, O 2.11, La 2.82, La 2.95", "guest_moves_Å": 3.6, "film's_largest_move_Å": 0.8}, {"top_eV": 1.39, "neighbours_at_the_top_Å": "O 2.05, O 2.07, O 2.12, O 2.31, La 2.89, La 2.94, La 3.08", "next_site_eV": 0.66, "neighbours_there_Å": "O 1.99, O 2.11, O 2.56, La 2.96, La 3.00", "guest_moves_Å": 0.6, "film's_largest_move_Å": 0.8, "lesser_sites_passed": 1}, {"top_eV": 1.09, "neighbours_at_the_top_Å": "O 1.98, O 2.22, O 2.26, Hf 2.68, La 2.74, La 3.17", "next_site_eV": 0.67, "neighbours_there_Å": "O 1.99, O 2.07, O 2.12, Hf 2.71, Hf 2.97", "guest_moves_Å": 2.7, "film's_largest_move_Å": 0.4}, {"top_eV": 1.27, "neighbours_at_the_top_Å": "O 1.99, O 2.15, O 2.52, Hf 2.64, La 2.91, La 2.93", "next_site_eV": 0.76, "neighbours_there_Å": "O 1.99, O 2.03, O 2.55, La 2.92, La 3.00", "guest_moves_Å": 2.5, "film's_largest_move_Å": 0.6, "lesser_sites_passed": 1}], "film's_bonds_changed_at_the_end": {"broken": {"La–O": 3}, "made": {"Hf–O": 2, "La–O": 1}}, "lasting_change_in_the_film_eV": 0.1}}}, "doubts": ["Some of these results are doubtful; see the notes after them."], "notes_on_the_results": {"doubts": ["At the highest top in cell 1, in PBEsol, an electron lies in the film, away from the guest.", "At the lowest site in cell 2, in r²SCAN, r²SCAN+rVV10, PBEsol, HSE06 and DD-PBE0, an electron lies in the film, away from the guest.", "At the highest top in cell 2, in r²SCAN, r²SCAN+rVV10, PBEsol, HSE06 and DD-PBE0, an electron lies in the film, away from the guest."]}, "run_times": ["further relaxations at one charge, in r²SCAN at the searches' cutoff, in our DFT code, 2 runs (111 atoms): 2,707 to 5,315 s each on 16 vCPUs (AMD EPYC, Intel Xeon).", "a stretch of the search for hops, in r²SCAN at the searches' cutoff, in our DFT code, 7 runs (111 atoms): 7,602 to 11,292 s each on 16 vCPUs (AMD EPYC, Intel Xeon).", "a stretch of the search for hops, in r²SCAN at the searches' cutoff, in our DFT code, 2 runs (111 atoms): 433 to 622 s each on one H100.", "single points in r²SCAN, with the search for lower states, in our DFT code, 8 runs (110 to 111 atoms): 286 to 4,327 s each on 8 vCPUs (AMD EPYC, Intel Xeon).", "single points in r²SCAN, then r²SCAN+rVV10, then PBEsol, with the search for lower states, in our DFT code, 6 runs (111 atoms): 531 to 1,918 s each on 8 vCPUs (Intel Xeon).", "single points in HSE06, then DD-PBE0, with the search for lower states, in our DFT code, 6 runs (111 atoms): 32 to 47 s each on one H100.", "relaxations of the film with the guest taken out, in r²SCAN at the searches' cutoff, in our DFT code, 2 runs (110 atoms): 651 to 682 s each on 4 vCPUs (Intel Xeon).", "bands that could complete a lower chain, in r²SCAN at the searches' cutoff, in our DFT code (111 atoms): 115 s on one H100."]}